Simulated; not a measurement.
{"formula": "Mn2Ti2O7", "space_group": "C2/m", "property": "relaxed structure and formation energy", "method": {"name": "r²SCAN+U (U = 1.7 eV on Mn and 1.4 eV on Ti)", "program": "dft", "known_error": "On oxides and halides with a U in our tests, it missed measured formation enthalpies by 0.03 eV per atom and volumes by 1% on average. Its competing phases and elements may have used any of our builds. Put on one zero, their energies agreed within 0.13 meV per atom in nine of ten, but about one magnetic run in fifty ended in another state."}, "notes": ["A learned potential took the relaxation's first steps, and DFT finished it. No distortion of lower symmetry was looked for, except any that an order of spins or orbitals brings, so the crystal may be unstable against one.", "The hull is built from a list of measured and predicted phases of these elements, in the same method. Most of those were relaxed by a learned potential and then loosely by DFT, which in a few left the potential's cell as it was.", "The energies of the metals with a U, and of O₂, F₂ and Cl₂, each have a shift that is fitted to measured formation enthalpies.", "A label such as O1 counts that element's sites, in the structure's order.", "The formation energy is relative to Mn's fitted energy, Ti's fitted energy and O₂'s fitted energy.", "Our list of phases has no other structure of this formula, so none was compared.", "In our tests on oxides, the gap in r²SCAN with a U missed measured ones by 0.5 eV on average, and was about as often too wide as too narrow.", "r²SCAN+U can choose the wrong magnetic order, or give one to a crystal that really has none."], "caution": "Some of these results are doubtful; see the notes after them.", "values": {"formation_energy_eV_per_atom": -2.595, "energy_above_hull_meV_per_atom": 123, "band_gap_eV": 0.27, "gap_is_direct": false, "least_direct_gap_eV": 0.79, "density_g_per_cm3": 3.87, "volume_Å3_per_atom": 12.38, "magnetic_order": "ferromagnetic", "kind_of_order_is_decided_in_this_method": false, "net_moment_μB_per_formula_unit": 8.0, "dimensions_of_bonding": 3, "is_polar": false, "nearest_neighbours_Å": {"Ti–O": 1.78, "Mn–O": 1.94}, "neighbours": {"Mn": "6 O (2 at 1.94, 2 at 2.10 and 2 at 2.15 Å)", "Ti": "5 O at 1.78 to 2.09 Å [TiO₅ trigonal bipyramid]", "O1": "2 Ti at 1.78 Å (180° apart)", "O2": "2 Ti at 1.89 and 2.09 Å and 2 Mn at 2.15 Å", "O3": "1 Ti at 1.86 Å and 2 Mn at 1.94 and 2.10 Å"}, "shortest_distances_of_other_pairs_Å": {"Ti–Ti": 2.94, "Mn–Ti": 3.07, "Mn–Mn": 3.26}, "lowest_mixture_of_other_formulas": [{"formula": "TiO2", "space_group": "I4_1/amd", "share_of_atoms": 0.545, "formation_energy_eV_per_atom": -3.301, "structure_is_from": "the Materials Project"}, {"formula": "Mn2O3", "space_group": "Pbca", "share_of_atoms": 0.455, "formation_energy_eV_per_atom": -2.018, "structure_is_from": "the Materials Project"}], "energy_above_that_mixture_meV_per_atom": 123}, "structure": {"cell": {"a": 6.147, "b": 8.733, "c": 5.098, "beta": 95.74}, "sites": [["Mn", "4g", 0, 0.3115, 0], ["Ti", "4i", 0.2676, 0, 0.397], ["O", "2c", 0, 0, 0.5], ["O", "4i", 0.4224, 0, 0.7372], ["O", "8j", 0.2489, 0.1806, 0.2027]], "relaxed_in": "r²SCAN+U (U = 1.7 eV on Mn and 1.4 eV on Ti)", "before_relaxation": {"source": "a calculated one from the Alexandria database", "space_group": "C2/m", "cell": {"a": 6.203, "b": 8.907, "c": 5.155, "beta": 96.25}, "sites": [["Mn", "4g", 0, 0.314, 0], ["Ti", "4i", 0.2663, 0, 0.3948], ["O", "2c", 0, 0, 0.5], ["O", "4i", 0.4223, 0, 0.7352], ["O", "8j", 0.2459, 0.1776, 0.2003]]}}, "notes_on_the_results": {"notes": ["Through its 6 O, Mn shares edges with 3 Mn and 2 Ti, and corners with 4 Ti. Through its 5 O, Ti shares edges with 2 Mn and 1 Ti, and corners with 4 Mn and 1 Ti (Ti–O–Ti 180°).", "The TiO₂ in the mixture lies 8 meV per atom below its usual form, which is in space group P4_2/mnm (COD 9001681).", "The magnetic order is undecided, since the lowest states are too close to rank with confidence.", "The gap depends on the order: in r²SCAN+U and on the same k-points, another state, with opposed spins and no net moment, has a gap that is 0.16 eV wider.", "Occupations of the d shells' natural orbitals, out of 1 for each spin, with U = 1.7 eV on Mn and 1.4 eV on Ti: Mn, majority 1.00, 0.99 × 2, 0.98, 0.50 and minority 0.22, 0.13, 0.07 × 2, 0.04; Ti, majority 0.30, 0.26, 0.25, 0.18, 0.17 and minority 0.29, 0.23 × 2, 0.17, 0.15.", "The electrons with a U may settle in several states, and this is the lowest that a search found in this cell.", "The band gap is indirect, from Γ to the zone-boundary point k = (0, 1, 0). Both edges of the gap belong to the majority spin. The least direct gap within one spin lies at the zone-boundary point k = (0, 0, 0.5). Here k is in the reciprocal axes of the conventional cell."]}, "run_times": {"relaxation_and_ground_state": ["The learned potential PET-OMat, first guess at the structure, which DFT may not use (11 atoms): 9 s on 4 vCPUs (AMD EPYC).", "r²SCAN+U single point, 12 runs (spin-polarised): from 6 s (11 atoms, 36 k-points, light settings) to 22 s (22 atoms, 40 k-points, light settings) on 4 vCPUs (AMD EPYC), summing to 2.6 min.", "r²SCAN+U single point, 12 runs (spin-polarised): from 8 s (22 atoms, 48 k-points, light settings) to 21 s (44 atoms, 32 k-points, light settings) on 16 vCPUs (AMD EPYC), summing to 2.5 min.", "r²SCAN+U search for the lowest filling of the orbitals, 2 runs (11 atoms, 3×3×3 k-mesh, spin-polarised, light settings): 8 to 9 s each on 4 vCPUs (AMD EPYC).", "r²SCAN+U relaxation, 2 runs (spin-polarised): 15 s (11 atoms, 150 k-points, 7 steps) and 15 s (22 atoms, 36 k-points, 6 steps) on 16 vCPUs (AMD EPYC).", "r²SCAN+U single point with band energies, 2 runs (11 atoms, 288 k-points, spin-polarised): 11 s (bands at 34 k-points) and 23 s (bands at 243 k-points) on 16 vCPUs (AMD EPYC).", "Together these used 69 vCPU-minutes."]}}